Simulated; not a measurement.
{"material": "LaIr₅ on Si(110)", "family": "metallic compounds on silicon and germanium", "design": {"semiconductor": "Si", "face": "(110)", "contact": "LaIr5"}, "name": "LaIr₅ on Si(110)", "semiconductor": "Si", "semiconductor_face": "(110)", "contact": "LaIr5", "contact_structure": "relaxed from COD 1523280", "contact_space_group": "P6/mmm", "spin": "none, so any magnetic order is left out", "terminating_element": null, "segregated_element": null, "method": "Periodic cells of alternating semiconductor and contact, each with two interfaces and its own orientation of the contact, which takes the strain. The learned potential PET-MAD chose each cell's endings and arrangement. Our DFT code then relaxed all but the semiconductor's middle in r²SCAN (PAW, 480 eV). A barrier joins r²SCAN's Fermi level to the bulk's HSE06 band edges through the electrostatic potential in that middle, with spin–orbit coupling in the valence edge. It and the interface energy are means of the cell's two interfaces. The interface energy is against the bulk semiconductor and the strained contact, whose strain energy is the learned potential's, at the chemical potentials given, which are in the middle of any range that is left free, and against the pure element for any added atoms. That with no reservoir has each cell at the potentials that favour it least, of those that the two crystals allow. A relaxation has settled once its forces are under 0.12 eV/Å and the next step promises under 0.03 eV, or once they are under 0.35 eV/Å and two steps have gained under 0.03 eV.", "check_against_measurements": {"summary": "This method failed its comparison with measurements on such contacts. Against published barriers of 12 compound contacts on Si and Ge, half of them sputtered nitrides and most with one reading, it was 0.30 eV off (root mean square). The difference between two contacts was 0.36 eV off, which is worse than the 0.26 eV of predicting none, and had the right sign in only 7 of 18 pairs that differ by 0.2 eV or more. Three of the nitrides, including the worst miss, had an amorphous layer at the interface, which the calculation lacks, but it fails without them too. SiGe and interface energies are unchecked. So these values are this method's, and aren't known to be a real contact's.", "properties": {}}, "notes": ["every interface is clean and at 0 K; the search lets the outer 3 to 4 Å of each crystal mix, which for a reactive metal can take up most or all of the contact, as that may be only 11 Å thick", "the search is short and can miss the lowest arrangement, and the barriers have no image lowering or band bending", "the k-mesh is shifted to leave out the zone's centre, so states at a band's very edge aren't sampled; a negative barrier means that the Fermi level lies in the band, and its size is rough", "VASP supplied the band edges' small steps from the k-mesh to the true extrema, and the spin–orbit shift"], "caution": "Some of these results are doubtful; see the notes after them.", "electron_barrier_eV": 0.68, "hole_barrier_eV": 0.43, "hse06_band_gap_eV": 1.12, "interface_energy_J_per_m2": -1.68, "interface_energy_with_no_reservoir_J_per_m2": -1.66, "values_are": "means over the cells", "cells_without_a_result": 0, "barrier_standard_error_eV": 0.14, "barrier_standard_error_is": "from the 0.14 eV by which such a contact's cells usually scatter", "chemical_potentials_against_the_elements_eV": {"Si": 0.0, "La": -0.94, "Ir": -0.19}, "cells": [{"contact_face": "(20-21)", "contact_strains_percent": [1.6, -1.6], "area_angstrom2": 104.6, "formula": "Ir62La12Si140", "electron_barrier_eV": 0.68, "hole_barrier_eV": 0.43, "interface_energy_J_per_m2": -1.68, "depth_of_the_deepest_atom_whose_bonding_differs_from_the_bulks_angstrom": 3.8, "k_mesh": [6, 2, 1], "largest_force_eV_per_angstrom": 0.092, "relaxation_settled": true, "thickest_mixed_layer_angstrom": 5.7, "contact_atoms": 74, "contact_atoms_over_3.6_angstrom_from_the_semiconductors": 18, "structure_from_the_learned_potential": {"lattice_angstrom": [[0.0, 5.44, 0.0], [-19.232, 0.0, 0.0], [-6.982, 0.548, 37.906]], "species": ["Ir", "Ir", "Ir", "Ir", "Si", "Ir", "Ir", "Ir", "Ir", "La", "La", "Si", "Si", "Si", "Ir", "Si", "Ir", "Ir", "Ir", "Si", "Si", "Ir", "Ir", "Ir", "Ir", "Si", "Ir", "Si", "Ir", "Si", "Si", "Si", "Si", "Si", "Ir", "Ir", "Ir", "Si", "Si", "Si", "Si", "Ir", "Si", "Si", "Si", "Si", "Si", "Si", "Si", "Si", "Si", "Si", "Si", "Si", "Si", "Si", "Si", "Si", "Si", "Si", "Si", "Si", "Si", "Si", "Si", "Si", "Si", "Si", "Si", "Si", "Si", "Si", "Si", "Si", "Si", "Si", "Si", "Si", "Si", "Si", "Si", "Si", "Si", "Si", "Si", "Si", "Si", "Si", "Si", "Si", "Si", "Si", "Si", "Si", "Si", "Si", "Si", "Si", "Si", "Si", "Si", "Si", "Si", "Si", "Si", "Si", "Si", "Si", "Si", "Si", "Si", "Si", "Si", "Si", "Si", "Si", "Si", "Si", "Si", "Si", "Si", "Si", "Si", "Si", "Si", "Si", "Si", "Si", "Si", "Si", "Si", "Si", "Si", "Si", "Si", "Si", "Si", "Si", "Si", "Si", "Si", "Si", "Si", "Si", "Si", "Si", "Ir", "Si", "Ir", "Si", "Si", "Si", "Si", "Si", "Ir", "Si", "Si", "Ir", "Ir", "Si", "Si", "Ir", "Si", "Si", "Ir", "La", "La", "Ir", "Si", "Ir", "Ir", "Ir", "Si", "Si", "Si", "Si", "La", "La", "Ir", "Si", "Ir", "Ir", "Ir", "Ir", "Ir", "Ir", "Ir", "Ir", "La", "La", "Ir", "Ir", "Ir", "Ir", "Ir", "Ir", "Ir", "Ir", "Ir", "Ir", "La", "La", "Ir", "Ir", "Ir", "Ir", "Ir", "Ir", "Ir", "Ir", "Ir", "Ir", "La", "La"], "cartesian_positions_angstrom": [[-6.07, 4.484, -15.028], [-15.693, 2.378, -14.855], [-8.189, 0.611, -14.735], [-12.999, 2.043, -14.504], [-0.999, 4.756, -14.534], [-3.412, 4.668, -14.573], [-8.398, 3.293, -14.385], [-18.174, 3.415, -14.275], [-17.852, 0.658, -14.233], [-5.108, 1.935, -13.814], [-14.693, 4.973, -13.659], [-9.777, 1.672, -13.308], [-6.841, -0.885, -12.798], [-16.412, 2.162, -12.674], [-11.823, 0.544, -12.462], [-0.124, 2.072, -12.659], [-1.791, 0.346, -12.511], [-2.41, 3.036, -12.736], [-11.212, 3.27, -12.101], [-13.441, 2.323, -12.283], [-18.831, -0.606, -12.386], [-9.034, -0.34, -12.174], [-4.536, -0.52, -11.905], [-7.686, 2.436, -11.615], [-16.99, 0.369, -11.263], [-3.509, 1.607, -11.159], [-17.91, 3.061, -11.068], [-12.959, 4.59, -10.927], [-15.049, 3.507, -11.04], [-6.093, 3.886, -10.415], [-9.482, 3.096, -10.325], [-11.753, 1.678, -10.331], [-5.84, 1.227, -10.698], [-2.572, 4.232, -10.703], [-1.481, 2.205, -10.083], [-10.813, 5.03, -9.973], [-0.421, -0.448, -9.868], [-15.386, -0.034, -9.582], [-8.469, 0.628, -10.047], [-13.987, 1.906, -9.594], [-18.203, 1.389, -9.468], [-6.574, 0.192, -8.733], [-2.333, 0.403, -8.788], [-3.923, 4.207, -7.774], [-0.026, 4.116, -7.725], [-11.494, 4.262, -7.817], [-5.78, 2.427, -7.877], [-15.494, 4.126, -7.611], [-9.692, 2.748, -7.837], [-7.65, 3.825, -7.606], [-13.476, 2.917, -7.568], [-17.396, 2.684, -7.64], [-13.453, 1.382, -5.778], [-9.579, 1.36, -5.85], [-5.717, 1.347, -5.773], [-1.956, 1.349, -5.816], [-17.35, 1.362, -5.723], [-11.51, 0.028, -5.786], [-7.653, -0.024, -5.826], [-3.854, -0.045, -5.74], [-0.024, 0.005, -5.77], [-15.422, 0.054, -5.717], [-1.965, 2.775, -7.739], [-11.539, 4.08, -3.846], [-7.693, 4.08, -3.846], [-3.846, 4.08, -3.846], [0.0, 4.08, -3.846], [-15.386, 4.08, -3.846], [-9.616, 2.72, -3.846], [-5.77, 2.72, -3.846], [-1.923, 2.72, -3.846], [-17.309, 2.72, -3.846], [-13.462, 2.72, -3.846], [-9.616, 1.36, -1.923], [-5.77, 1.36, -1.923], [-1.923, 1.36, -1.923], [-17.309, 1.36, -1.923], [-13.462, 1.36, -1.923], [-7.693, 0.0, -1.923], [-3.846, 0.0, -1.923], [-19.232, 0.0, -1.923], [-15.386, 0.0, -1.923], [-11.539, 0.0, -1.923], [-7.693, 4.08, 0.0], [-3.846, 4.08, 0.0], [0.0, 4.08, 0.0], [-15.386, 4.08, 0.0], [-11.539, 4.08, 0.0], [-5.77, 2.72, 0.0], [-1.923, 2.72, 0.0], [-17.309, 2.72, 0.0], [-13.462, 2.72, 0.0], [-9.616, 2.72, 0.0], [-5.77, 1.36, 1.923], [-1.923, 1.36, 1.923], [-17.309, 1.36, 1.923], [-13.462, 1.36, 1.923], [-9.616, 1.36, 1.923], [-3.846, 0.0, 1.923], [-19.232, 0.0, 1.923], [-15.386, 0.0, 1.923], [-11.539, 0.0, 1.923], [-7.693, 0.0, 1.923], [-3.846, 4.08, 3.846], [0.0, 4.08, 3.846], [-15.386, 4.08, 3.846], [-11.539, 4.08, 3.846], [-7.693, 4.08, 3.846], [-1.923, 2.72, 3.846], [-17.309, 2.72, 3.846], [-13.462, 2.72, 3.846], [-9.616, 2.72, 3.846], [-5.77, 2.72, 3.846], [-1.93, 1.378, 5.817], [-17.306, 1.375, 5.801], [-13.46, 1.324, 5.734], [-9.607, 1.349, 5.759], [-5.786, 1.364, 5.751], [0.004, 0.025, 5.771], [-15.391, -0.033, 5.799], [-11.534, -0.003, 5.747], [-7.693, 0.006, 5.732], [-3.861, 0.017, 5.802], [-11.516, 4.038, 7.616], [-7.701, 4.112, 7.647], [-15.359, 3.969, 7.7], [-9.61, 2.717, 7.672], [-5.786, 2.716, 7.669], [-1.949, 2.81, 7.718], [-13.411, 2.616, 7.679], [-3.902, 4.099, 7.742], [-0.032, 4.163, 7.736], [-17.346, 2.69, 7.788], [-7.816, 0.208, 9.487], [-13.336, 1.118, 9.532], [-15.32, 5.289, 9.633], [-11.376, 5.218, 9.62], [-17.283, 1.188, 9.665], [-5.624, 1.471, 9.664], [-0.122, 0.061, 9.714], [-9.817, 1.596, 9.737], [-1.501, 2.053, 9.881], [-4.196, 4.994, 9.929], [-7.946, 4.115, 11.213], [-7.533, 1.846, 11.237], [-10.826, 3.492, 11.293], [-2.243, 0.363, 11.292], [-0.645, 3.8, 11.351], [-5.507, 3.242, 11.376], [-13.104, 2.366, 11.445], [-15.072, 3.808, 11.449], [-16.963, 2.308, 11.673], [-3.733, 2.068, 12.352], [-4.088, 4.806, 12.441], [-9.372, 4.348, 13.096], [-11.096, 0.384, 13.24], [-1.433, 1.669, 13.151], [-18.565, 3.129, 13.261], [-13.318, 0.78, 13.292], [-6.614, 4.194, 13.34], [-7.993, 0.929, 13.368], [-2.068, 3.963, 13.412], [-15.593, 1.55, 13.424], [-16.141, 3.931, 13.587], [-5.38, 0.924, 13.749], [-12.937, 3.361, 14.272], [-18.424, 0.346, 14.502], [-7.503, 2.652, 14.88], [-3.606, 5.161, 14.912], [-15.289, 5.478, 15.155], [-9.904, 0.812, 15.198], [-2.691, 1.988, 15.274], [-0.689, 3.388, 15.4], [-9.808, 3.756, 15.43], [-12.492, 0.585, 15.638], [-5.18, 2.489, 15.609], [-16.778, 2.668, 16.409], [-7.136, 5.405, 16.459], [-11.51, 2.493, 16.702], [-2.064, 5.592, 16.922], [-3.964, 4.054, 16.97], [-19.096, 4.885, 17.166], [-8.931, 2.603, 17.293], [-13.581, 4.241, 17.068], [-14.017, 1.446, 17.279], [-4.198, 1.29, 17.5], [-6.33, 2.858, 17.694], [-16.058, 5.167, 17.604], [-10.828, 5.224, 18.262], [-1.469, 2.769, 18.48], [-5.572, 5.011, 18.927], [-15.268, 3.011, 18.924], [-7.611, 1.228, 19.282], [-17.685, 4.012, 19.393], [-8.007, 3.972, 19.413], [-17.317, 1.268, 19.202], [-12.644, 2.726, 19.161], [-3.044, 5.32, 19.426], [-10.041, 2.318, 19.631], [-0.406, 5.657, 19.758], [-14.463, 5.559, 20.218], [-4.919, 2.467, 20.463], [-9.342, 5.598, 20.938], [-18.922, 2.355, 20.992], [-11.724, 1.239, 21.352], [-1.677, 4.041, 21.376], [-11.331, 3.947, 21.19], [-2.071, 1.298, 21.492], [-16.326, 2.592, 21.283], [-6.672, 5.376, 21.385], [-13.779, 2.871, 21.651], [-4.149, 5.119, 21.849], [-17.982, 5.194, 22.516], [-8.519, 2.648, 22.201]]}, "structure_relaxed_in_r2scan": {"lattice_angstrom": [[0.0, 5.44, 0.0], [-19.232, 0.0, 0.0], [-6.867, 0.633, 37.936]], "species": ["Ir", "Ir", "Ir", "Ir", "Si", "Ir", "Ir", "Ir", "Ir", "La", "La", "Si", "Si", "Si", "Ir", "Si", "Ir", "Ir", "Ir", "Si", "Si", "Ir", "Ir", "Ir", "Ir", "Si", "Ir", "Si", "Ir", "Si", "Si", "Si", "Si", "Si", "Ir", "Ir", "Ir", "Si", "Si", "Si", "Si", "Ir", "Si", "Si", "Si", "Si", "Si", "Si", "Si", "Si", "Si", "Si", "Si", "Si", "Si", "Si", "Si", "Si", "Si", "Si", "Si", "Si", "Si", "Si", "Si", "Si", "Si", "Si", "Si", "Si", "Si", "Si", "Si", "Si", "Si", "Si", "Si", "Si", "Si", "Si", "Si", "Si", "Si", "Si", "Si", "Si", "Si", "Si", "Si", "Si", "Si", "Si", "Si", "Si", "Si", "Si", "Si", "Si", "Si", "Si", "Si", "Si", "Si", "Si", "Si", "Si", "Si", "Si", "Si", "Si", "Si", "Si", "Si", "Si", "Si", "Si", "Si", "Si", "Si", "Si", "Si", "Si", "Si", "Si", "Si", "Si", "Si", "Si", "Si", "Si", "Si", "Si", "Si", "Si", "Si", "Si", "Si", "Si", "Si", "Si", "Si", "Si", "Si", "Si", "Si", "Si", "Ir", "Si", "Ir", "Si", "Si", "Si", "Si", "Si", "Ir", "Si", "Si", "Ir", "Ir", "Si", "Si", "Ir", "Si", "Si", "Ir", "La", "La", "Ir", "Si", "Ir", "Ir", "Ir", "Si", "Si", "Si", "Si", "La", "La", "Ir", "Si", "Ir", "Ir", "Ir", "Ir", "Ir", "Ir", "Ir", "Ir", "La", "La", "Ir", "Ir", "Ir", "Ir", "Ir", "Ir", "Ir", "Ir", "Ir", "Ir", "La", "La", "Ir", "Ir", "Ir", "Ir", "Ir", "Ir", "Ir", "Ir", "Ir", "Ir", "La", "La"], "cartesian_positions_angstrom": [[-6.133, 4.416, -15.07], [-15.729, 2.358, -14.916], [-8.24, 0.59, -14.759], [-13.086, 1.993, -14.547], [-1.036, 4.674, -14.469], [-3.422, 4.621, -14.62], [-8.431, 3.204, -14.385], [-18.223, 3.376, -14.257], [-17.868, 0.613, -14.28], [-5.148, 1.858, -13.841], [-14.744, 4.937, -13.709], [-9.79, 1.634, -13.25], [-6.899, -0.951, -12.874], [-16.488, 2.137, -12.754], [-11.898, 0.477, -12.49], [-0.212, 2.096, -12.674], [-1.783, 0.329, -12.48], [-2.513, 2.999, -12.673], [-11.251, 3.212, -12.148], [-13.469, 2.276, -12.322], [-18.789, -0.548, -12.384], [-9.08, -0.372, -12.235], [-4.657, -0.59, -11.854], [-7.763, 2.463, -11.57], [-16.961, 0.418, -11.222], [-3.551, 1.516, -11.114], [-17.954, 3.068, -11.105], [-13.046, 4.511, -10.969], [-15.12, 3.371, -11.061], [-6.312, 3.996, -10.393], [-9.604, 2.959, -10.197], [-11.786, 1.609, -10.386], [-5.863, 1.259, -10.7], [-2.604, 4.225, -10.691], [-1.478, 2.166, -10.082], [-10.874, 4.945, -10.04], [-0.419, -0.455, -9.852], [-15.35, -0.142, -9.611], [-8.636, 0.563, -10.08], [-13.978, 1.835, -9.601], [-18.222, 1.415, -9.476], [-6.762, 0.298, -8.743], [-2.367, 0.349, -8.784], [-3.818, 4.095, -7.689], [0.022, 4.13, -7.697], [-11.514, 4.245, -7.834], [-5.776, 2.472, -7.893], [-15.49, 4.095, -7.606], [-9.688, 2.795, -7.701], [-7.634, 3.868, -7.622], [-13.478, 2.889, -7.569], [-17.398, 2.663, -7.623], [-13.458, 1.378, -5.769], [-9.594, 1.341, -5.82], [-5.706, 1.364, -5.776], [-1.941, 1.327, -5.799], [-17.336, 1.359, -5.705], [-11.536, 0.011, -5.803], [-7.642, 0.013, -5.83], [-3.857, -0.04, -5.739], [-0.005, 0.006, -5.759], [-15.416, 0.039, -5.723], [-1.877, 2.752, -7.731], [-11.539, 4.08, -3.846], [-7.693, 4.08, -3.846], [-3.846, 4.08, -3.846], [0.0, 4.08, -3.846], [-15.386, 4.08, -3.846], [-9.616, 2.72, -3.846], [-5.77, 2.72, -3.846], [-1.923, 2.72, -3.846], [-17.309, 2.72, -3.846], [-13.462, 2.72, -3.846], [-9.616, 1.36, -1.923], [-5.77, 1.36, -1.923], [-1.923, 1.36, -1.923], [-17.309, 1.36, -1.923], [-13.462, 1.36, -1.923], [-7.693, 0.0, -1.923], [-3.846, 0.0, -1.923], [-19.232, 0.0, -1.923], [-15.386, 0.0, -1.923], [-11.539, 0.0, -1.923], [-7.693, 4.08, 0.0], [-3.846, 4.08, 0.0], [0.0, 4.08, 0.0], [-15.386, 4.08, 0.0], [-11.539, 4.08, 0.0], [-5.77, 2.72, 0.0], [-1.923, 2.72, 0.0], [-17.309, 2.72, 0.0], [-13.462, 2.72, 0.0], [-9.616, 2.72, 0.0], [-5.77, 1.36, 1.923], [-1.923, 1.36, 1.923], [-17.309, 1.36, 1.923], [-13.462, 1.36, 1.923], [-9.616, 1.36, 1.923], [-3.846, 0.0, 1.923], [-19.232, 0.0, 1.923], [-15.386, 0.0, 1.923], [-11.539, 0.0, 1.923], [-7.693, 0.0, 1.923], [-3.846, 4.08, 3.846], [0.0, 4.08, 3.846], [-15.386, 4.08, 3.846], [-11.539, 4.08, 3.846], [-7.693, 4.08, 3.846], [-1.923, 2.72, 3.846], [-17.309, 2.72, 3.846], [-13.462, 2.72, 3.846], [-9.616, 2.72, 3.846], [-5.77, 2.72, 3.846], [-1.93, 1.364, 5.802], [-17.314, 1.369, 5.801], [-13.479, 1.328, 5.739], [-9.609, 1.351, 5.764], [-5.78, 1.371, 5.759], [0.004, 0.012, 5.768], [-15.402, -0.042, 5.804], [-11.545, 0.004, 5.748], [-7.69, 0.008, 5.734], [-3.861, 0.008, 5.805], [-11.529, 4.048, 7.625], [-7.71, 4.115, 7.651], [-15.376, 3.969, 7.712], [-9.623, 2.723, 7.676], [-5.788, 2.72, 7.687], [-1.964, 2.782, 7.699], [-13.422, 2.619, 7.682], [-3.894, 4.105, 7.753], [-0.045, 4.141, 7.716], [-17.36, 2.684, 7.78], [-7.825, 0.219, 9.49], [-13.35, 1.106, 9.518], [-15.346, 5.303, 9.639], [-11.388, 5.216, 9.643], [-17.295, 1.198, 9.661], [-5.626, 1.454, 9.67], [-0.125, 0.072, 9.665], [-9.838, 1.6, 9.748], [-1.475, 2.037, 9.851], [-4.186, 4.983, 9.941], [-7.926, 4.107, 11.2], [-7.469, 1.861, 11.259], [-10.859, 3.464, 11.293], [-2.213, 0.356, 11.28], [-0.69, 3.808, 11.291], [-5.445, 3.232, 11.403], [-13.13, 2.383, 11.415], [-15.096, 3.774, 11.416], [-16.983, 2.29, 11.676], [-3.636, 2.115, 12.301], [-4.074, 4.838, 12.441], [-9.36, 4.338, 13.113], [-11.029, 0.412, 13.239], [-1.41, 1.646, 13.203], [-18.571, 3.206, 13.199], [-13.24, 0.84, 13.289], [-6.612, 4.25, 13.311], [-8.017, 0.973, 13.381], [-2.058, 3.964, 13.393], [-15.51, 1.549, 13.354], [-16.083, 3.954, 13.552], [-5.352, 0.975, 13.69], [-12.886, 3.407, 14.264], [-18.316, 0.406, 14.519], [-7.465, 2.7, 14.871], [-3.587, 5.207, 14.891], [-15.238, 5.515, 15.147], [-9.865, 0.85, 15.212], [-2.629, 2.013, 15.307], [-0.644, 3.452, 15.378], [-9.789, 3.714, 15.401], [-12.516, 0.603, 15.623], [-5.128, 2.452, 15.585], [-16.707, 2.718, 16.363], [-7.112, 5.429, 16.41], [-11.515, 2.48, 16.699], [-2.043, 5.599, 16.888], [-3.946, 4.09, 16.935], [-19.056, 4.912, 17.161], [-8.898, 2.649, 17.273], [-13.596, 4.228, 17.107], [-14.002, 1.428, 17.29], [-4.184, 1.297, 17.498], [-6.308, 2.901, 17.636], [-16.105, 5.188, 17.583], [-10.862, 5.24, 18.252], [-1.434, 2.773, 18.465], [-5.541, 4.991, 18.93], [-15.225, 3.072, 18.894], [-7.556, 1.249, 19.284], [-17.633, 4.061, 19.417], [-7.937, 3.96, 19.423], [-17.299, 1.36, 19.189], [-12.617, 2.728, 19.183], [-2.993, 5.321, 19.394], [-10.0, 2.307, 19.592], [-0.37, 5.697, 19.735], [-14.477, 5.584, 20.227], [-4.888, 2.482, 20.456], [-9.324, 5.624, 20.884], [-18.895, 2.354, 20.985], [-11.684, 1.258, 21.326], [-1.639, 4.058, 21.35], [-11.299, 3.943, 21.195], [-2.032, 1.285, 21.486], [-16.31, 2.671, 21.262], [-6.691, 5.37, 21.404], [-13.738, 2.915, 21.645], [-4.136, 5.116, 21.79], [-17.905, 5.241, 22.529], [-8.48, 2.657, 22.215]]}}], "notes_on_the_results": {"notes": ["in its cell the two crystals have mixed, so the interface isn't abrupt: the barrier there is that of the mixed layer found, and not of the contact's own crystal and face, and the interface energy includes the heat of that reaction, as far as this thin cell and short search let it go"]}, "run_times": ["structure search with the learned potential PET-MAD, 2 runs (214 to 217 atoms): 817 to 926 s each on 16 vCPUs (AMD EPYC, Intel Xeon).", "r²SCAN relaxation in our DFT code (214 atoms): 986 s on 16 vCPUs (AMD EPYC).", "r²SCAN single point in our DFT code (214 atoms): 734 s on 60 vCPUs (AMD EPYC)."]}